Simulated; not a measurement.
{"formula": "RbYSeS", "space_group": "P6_3mc", "property": "band gap", "method": {"name": "HSE06, without phonons or spin–orbit coupling, but for the values that name the coupling", "program": "dft", "known_error": "In our tests on 150 semiconductors to which it gave 1 to 4 eV, HSE06 missed the measured gap by 0.3 eV on average, and was up to about 1 eV too narrow in ionic ones."}, "notes": ["The change that spin–orbit coupling makes to the gap is from HSE06 made self-consistent with it.", "In our tests on 16 gaps under 4 eV, HSE06 with the coupling was 0.2 eV narrower than measured on average, and it can be 1 eV narrower in an ionic crystal."], "structure": {"cell": {"a": 4.115, "c": 15.536}, "sites": [["Rb", "2b", "1/3", "2/3", 0], ["Y", "2a", 0, 0, 0.2422], ["Se", "2b", "1/3", "2/3", 0.3456], ["S", "2b", "1/3", "2/3", 0.6497]], "relaxed_in": "r²SCAN+rVV10", "starting_structure": "a calculated one from the Open Quantum Materials Database"}, "values": {"band_gap_eV": 2.95, "gap_type": "indirect", "valence_top_at": "Γ", "conduction_bottom_at": "M", "least_direct_gap_eV": 3.7, "least_direct_gap_at": "M", "band_gap_with_spin_orbit_eV": 2.84, "least_direct_gap_with_spin_orbit_eV": 3.64}, "ground_state": {"method": "r²SCAN+rVV10", "program": "dft", "energy_above_hull_meV_per_atom": 7, "band_gap_eV": 2.42, "magnetic_order": "none"}, "run_times": {"this_property": ["HSE06 single point (8 atoms, 72 k-points): 9 s on 16 vCPUs (AMD EPYC).", "r²SCAN+SOC single point with band energies (8 atoms, 50 k-points, with a search for the band edges over many further k-points): 8 s on 16 vCPUs (Intel Xeon).", "HSE06+SOC single point (8 atoms, 72 k-points): 2.9 min on 16 vCPUs (Intel Xeon).", "r²SCAN single point, 2 runs (8 atoms): 10 s (72 k-points) and 13 s (243 k-points) on 4 vCPUs (Intel Xeon).", "r²SCAN single point with band energies, 2 runs (8 atoms, 72 k-points): 17 s (bands at 47 k-points) and 21 s (bands at 8 k-points) on 4 vCPUs (Intel Xeon).", "Together these used 55 vCPU-minutes."]}}